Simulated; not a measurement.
{"material": "amorphous Al₂O₃", "defect": "S in place of O", "method": "These results are calculated by density functional theory, in the hybrid HSE06 unless a key names another functional. The film is modelled by 6 periodic cells, with no surface, which were chosen from 8 for a low energy and a wide gap. First the learned potential PET-MAD-S 1.6 quenched them from the melt at about 60 K/ps, with springs to keep hot anions from pairing. r²SCAN then aged each by keeping whichever of over 100 local disturbances lowered it, and r²SCAN+rVV10 relaxed it to zero stress. Plain r²SCAN then relaxed its atoms once more. Each site is a random O atom of a cell. The film only relaxes about the defect, and isn't melted or annealed with it, so an impurity that was there during growth may be bonded otherwise. Our plane-wave PAW DFT code relaxed each charge at fixed volume and spin, first in r²SCAN (500 eV) from distorted starts and from the neighbouring charges' structures, and then in HSE06 (450 eV) from the best of those, at the k-point (¼, ¼, ¼), with Γ too for the band edges. Spin–orbit coupling and zero-point motion are left out. Charged cells have Kumagai and Oba's correction, and vertical levels that of Gake et al., both in our own code, with the film's dielectric constants from perturbation theory in r²SCAN, at Γ in one to three of its cells.", "known_error": "In our tests, mostly on vacancies, H and main-group guests in oxides and nitrides, a site's thermodynamic level in HSE06 moved by 0.05 eV in VASP at the same structures (root mean square), by 0.2 in a cell four times as large, and by 0.2 with 60% more starts, which moved a mean of six sites by 0.1. Most hardly moved, and a few by 1 eV or more. Those starts moved HSE06's vertical levels by 0.4 eV, and formation energies in both HSE06 and r²SCAN by 0.2, apart from two sites in Si₃N₄. Where we compared them, HSE06's gaps of such cells lay from about 1.5 eV under measured ones (SiO₂ and AlN) to about 1 over (Nb₂O₅), so whether a level near an edge is in a real film's gap isn't settled.", "check_against_measurements": "In HSE06, eleven vertical levels in amorphous oxides were 0.9 eV from measured absorption, photoemission and detrapping energies (root mean square), which misses our bar of 0.6, though an absorption also has the attraction that these leave out. The error in a change was 1.2 eV, against 2.1 for predicting none. HSE06's thermodynamic levels in two silicate glasses failed against redox potentials in melts: under 80% of pairs were in order, and changes were worse than predicting none. A melt compensates each charge and these cells don't, and the errors follow the defect's charge, by about 1 eV for each unit.", "definitions": "A level is the Fermi level at which two relaxed charges are equal in energy, whatever barrier lies between them. A vertical level keeps the atoms of its first charge, and has no attraction between electron and hole. Each method's edges are its own highest filled and lowest empty levels of the same cell with nothing added. They can be tail states, and they and the film's own traps can lie on the miscoordinated atoms that a fast quench leaves. U is the level at which a charge gains an electron less that at which it loses one. It is given only at sites where every carrier is on or beside the defect, so its mean needn't be the difference of the mean levels. A carrier counts as spread if under about half of it lies in a sphere of 15 atoms' volume. So small a cell can't hold a shallow, hydrogen-like state. A state with no unpaired electron is spin-restricted. Each method has its own state of each charge, which is the lowest that it found, except that one with a spread carrier has to be 0.7 eV lower to count, and one with a carrier trapped elsewhere 0.5 eV. Charges that weren't tried can be lower, as the film itself can trap further carriers. A bond is any contact within 0.45 Å of the covalent radii's sum that no third atom bridges at over 80°. Formation energies have the Fermi level at the method's own valence edge, and exchange atoms with orthorhombic S₈ and O₂ molecules. They leave out what the glass itself gained, where undoing the defect shows a gain. An atom's spin or share is that in its Voronoi cell.", "charges_tried": ["+2", "+1", "0", "−1"], "site": "3 of 6", "place_angstrom": [7.03, 6.0, 4.34], "bonds_of_the_O_that_was_there_in_r2scan": "Al at 1.71, Al at 1.82, Al at 1.98 Å", "the_host_cells_atoms_by_number_of_bonds_in_r2scan": {"Al": {"4": 24, "5": 19, "6": 1}, "O": {"2": 4, "3": 59, "4": 3}}, "structure_before_relaxing_made_from_the_r2scan_host": {"lattice_angstrom": [[10.36, -0.039, 0.271], [-0.034, 10.699, -0.003], [0.277, 0.0, 10.578]], "positions_angstrom": {"Al1": [6.64, 3.49, 2.89], "Al2": [4.87, 0.6, 7.61], "Al3": [2.27, 4.06, 1.76], "Al4": [3.29, 3.56, 9.6], "Al5": [0.26, 8.84, 6.88], "Al6": [3.86, 2.22, 3.16], "Al7": [3.17, 7.87, 3.93], "Al8": [5.97, -0.2, 2.23], "Al9": [10.06, 8.43, 10.14], "Al10": [8.07, 2.17, 9.55], "Al11": [4.71, -0.04, 4.65], "Al12": [8.14, 10.13, 8.16], "Al13": [0.46, 6.26, 5.13], "Al14": [3.46, 5.35, 4.43], "Al15": [5.37, 5.02, 0.51], "Al16": [1.55, 4.8, 7.58], "Al17": [7.13, 4.72, 5.48], "Al18": [10.1, 0.79, 10.67], "Al19": [1.89, 7.46, 0.78], "Al20": [8.29, 7.27, 4.02], "Al21": [7.85, 9.95, 4.78], "Al22": [5.95, 6.98, 3.01], "Al23": [2.87, 0.37, 9.79], "Al24": [0.23, 5.87, 2.11], "Al25": [1.54, 1.74, 7.71], "Al26": [4.91, 2.13, 0.48], "Al27": [2.73, 7.64, 8.69], "Al28": [7.89, 6.03, 0.9], "Al29": [6.01, 8.45, 6.64], "Al30": [8.56, 1.35, 2.71], "Al31": [9.77, 3.57, 4.16], "Al32": [2.48, 9.98, 6.29], "Al33": [5.62, 10.11, 9.77], "Al34": [0.95, 1.42, 2.79], "Al35": [4.57, 7.96, 0.97], "Al36": [2.71, 10.08, 2.18], "Al37": [9.54, 3.67, 7.27], "Al38": [4.51, 5.61, 7.4], "Al39": [10.14, 9.27, 2.44], "Al40": [4.81, 3.06, 5.75], "Al41": [7.15, 7.49, 9.43], "Al42": [9.93, 0.85, 5.75], "Al43": [10.46, 4.06, 10.46], "Al44": [6.22, 3.58, 8.28], "O45": [9.73, 6.1, 3.99], "O46": [8.01, 3.18, 8.09], "O47": [0.76, 10.31, 5.93], "O48": [9.71, 9.16, 8.56], "O49": [5.12, 10.07, 6.33], "O50": [5.39, 2.39, 2.24], "O51": [5.5, 8.72, 2.36], "O52": [8.98, 8.91, 3.73], "O53": [2.1, 6.56, 4.51], "O54": [1.24, 0.91, 9.28], "O55": [1.8, 3.81, 10.6], "O56": [6.08, 3.57, 4.6], "O57": [1.96, 5.85, 1.54], "O58": [8.75, 4.0, 5.64], "O59": [3.99, 3.88, 0.65], "O60": [2.33, 10.07, 0.54], "O61": [8.89, 0.64, 4.27], "O62": [9.52, 5.29, 1.0], "O63": [4.83, 7.33, 7.3], "O64": [8.72, 0.54, 9.47], "O65": [9.81, 9.76, 0.74], "O66": [3.24, 9.4, 4.8], "O67": [7.5, 0.5, 1.72], "O68": [6.82, 5.84, 10.0], "O69": [4.52, 6.76, 4.11], "O70": [0.61, 4.18, 2.72], "O71": [6.48, 0.24, 8.48], "O72": [6.27, 4.9, 6.99], "O73": [6.35, -0.06, 4.04], "O74": [3.4, 4.04, 3.31], "O75": [10.36, 2.04, 7.15], "O76": [5.26, 6.37, 12.15], "O77": [8.5, 10.51, 6.46], "O78": [2.94, 0.8, 7.09], "O79": [3.82, 1.87, 9.85], "O80": [7.62, 7.09, 2.31], "O81": [2.41, 2.12, 2.14], "O82": [4.13, 1.72, 4.85], "O83": [1.13, 10.33, 2.92], "O84": [2.72, 6.01, 7.96], "O85": [10.08, 7.45, 6.29], "O86": [6.79, 4.61, 1.56], "O87": [3.88, 4.59, 5.97], "O88": [6.04, 8.53, 10.32], "O89": [5.19, 0.34, 0.63], "O90": [4.09, 0.24, 2.92], "O91": [7.08, 8.35, 5.21], "O92": [0.41, 2.14, 4.32], "O93": [2.04, 8.68, 7.39], "O94": [2.98, 8.29, 2.2], "O95": [10.09, 1.34, 1.84], "O96": [8.33, 3.04, 3.17], "O97": [6.45, 2.78, 9.97], "O98": [4.09, 10.17, 8.88], "O99": [7.21, 8.49, 7.98], "O100": [10.36, 4.52, 8.72], "O101": [8.67, 7.4, 10.3], "O102": [3.35, 7.56, -0.3], "O103": [0.7, 4.76, 6.04], "O104": [5.34, 2.32, 7.24], "O105": [2.33, 3.29, 8.04], "O106": [1.25, 7.65, 9.76], "O107": [4.68, 4.48, 8.83], "O108": [9.48, 2.62, 10.47], "O109": [10.73, 7.66, 2.03], "S110": [7.03, 6.0, 4.34]}}, "gap_in_hse06_ev": 5.53, "gap_in_r2scan_ev": 4.41, "levels": [{"charges": "+2/+1", "above_valence_edge_in_hse06_ev": 2.59, "below_conduction_edge_in_hse06_ev": 2.93, "above_valence_edge_in_r2scan_ev": 1.53}, {"charges": "+1/0", "above_valence_edge_in_hse06_ev": 1.76, "below_conduction_edge_in_hse06_ev": 3.76, "above_valence_edge_in_r2scan_ev": 0.96}, {"charges": "0/−1", "above_valence_edge_in_hse06_ev": 4.78, "below_conduction_edge_in_hse06_ev": 0.75, "above_valence_edge_in_r2scan_ev": 3.81, "notes_on_hse06": ["Here a carrier lies mainly on the film's atoms beyond the defect's first neighbours at charge −1, in a trap that the film has anyway or that the defect made."]}, {"charges": "+2/0", "above_valence_edge_in_hse06_ev": 2.18, "below_conduction_edge_in_hse06_ev": 3.35, "above_valence_edge_in_r2scan_ev": 1.25}], "vertical_levels": [{"from_charge": "+2", "to_charge": "+1", "above_valence_edge_in_hse06_ev": 5.28, "below_conduction_edge_in_hse06_ev": 0.25}, {"from_charge": "+1", "to_charge": "+2", "above_valence_edge_in_hse06_ev": -0.53, "below_conduction_edge_in_hse06_ev": 6.06, "notes_on_hse06": ["Here it lies within the valence band."]}, {"from_charge": "+1", "to_charge": "0", "above_valence_edge_in_hse06_ev": 3.44, "below_conduction_edge_in_hse06_ev": 2.09}, {"from_charge": "0", "to_charge": "+1", "above_valence_edge_in_hse06_ev": 0.4, "below_conduction_edge_in_hse06_ev": 5.12}], "u_by_charge_in_hse06_ev": {"+1": -0.83}, "states_in_hse06": [{"charge": "+2", "unpaired_electrons": 0, "carriers": "on or beside the defect", "lowest_of_the_charges_tried_at_fermi_levels": "below 2.18 eV", "formation_energy_in_r2scan_ev": 1.8, "correction_included_in_hse06_ev": 1.06, "bonds_of_the_added_S": "O at 1.67, Al at 2.28, Al at 2.38 Å", "new_bonds_between_anions": ["O91–S110 at 1.67 Å"], "unpaired_electrons_tried_in_either_method": [0, 2], "starts": {"HSE06": 1, "r²SCAN": 17}, "largest_force_ev_per_angstrom": 0.037, "relaxed_positions_of_atoms_that_moved_over_0.15_angstrom": {"Al3": [2.4, 3.98, 1.69], "Al7": [3.38, 7.88, 3.92], "Al10": [7.94, 1.95, 9.51], "Al13": [0.78, 6.2, 4.96], "Al14": [3.71, 5.33, 4.34], "Al15": [5.31, 5.02, 0.34], "Al16": [1.54, 4.7, 7.4], "Al17": [7.2, 4.87, 5.63], "Al19": [1.73, 7.44, 0.92], "Al20": [9.05, 7.33, 3.43], "Al22": [5.96, 7.16, 2.69], "Al24": [0.23, 5.38, 1.94], "Al27": [2.5, 7.52, 8.78], "Al28": [7.84, 5.9, 0.79], "Al29": [5.8, 8.55, 6.83], "Al34": [0.96, 1.67, 2.73], "Al35": [4.39, 8.04, 0.86], "Al37": [9.42, 3.5, 7.32], "Al39": [10.16, 9.56, 2.39], "Al40": [4.95, 3.21, 5.77], "Al43": [10.44, 3.94, 10.29], "O45": [9.95, 5.74, 3.86], "O46": [7.92, 3.06, 8.1], "O48": [9.64, 8.93, 8.46], "O51": [5.49, 8.79, 2.21], "O52": [8.87, 9.07, 3.56], "O53": [2.39, 6.52, 4.39], "O56": [6.12, 3.99, 4.52], "O61": [8.8, 0.76, 4.33], "O62": [9.47, 5.15, 0.86], "O64": [8.78, 0.4, 9.43], "O66": [3.37, 9.35, 4.9], "O69": [4.8, 6.75, 3.99], "O70": [0.65, 3.76, 2.54], "O71": [6.55, 0.39, 8.54], "O76": [5.28, 6.46, 11.93], "O77": [8.56, 10.33, 6.41], "O80": [7.67, 6.77, 2.44], "O81": [2.54, 2.07, 2.07], "O82": [4.36, 1.83, 4.86], "O83": [1.14, 10.49, 2.94], "O85": [10.55, 7.58, 5.89], "O88": [5.89, 8.54, 10.24], "O91": [6.82, 8.29, 5.32], "O100": [10.34, 4.45, 8.56], "O101": [8.52, 7.45, 10.45], "O102": [3.14, 7.54, -0.27], "O103": [0.85, 4.7, 5.81], "O106": [1.06, 7.51, 9.9], "O108": [9.44, 2.51, 10.36], "O109": [10.53, 7.72, 2.26], "S110": [7.91, 7.03, 5.49]}}, {"charge": "+1", "unpaired_electrons": 1, "carriers": "on or beside the defect", "formation_energy_in_r2scan_ev": 3.33, "correction_included_in_hse06_ev": 0.33, "bonds_of_the_added_S": "Al at 2.24, Al at 2.68 Å", "atoms_with_most_spin": [{"atom": "S110", "spin": 0.72}, {"atom": "O85", "spin": 0.16, "from_the_added_atom_angstrom": 2.6, "bonds": "Al at 1.71, Al at 1.72 Å"}], "unpaired_electrons_tried_in_either_method": [1], "starts": {"HSE06": 1, "r²SCAN": 19}, "largest_force_ev_per_angstrom": 0.029, "relaxed_positions_of_atoms_that_moved_over_0.15_angstrom": {"Al15": [5.31, 5.05, 0.35], "Al17": [7.37, 4.57, 5.73], "Al20": [8.42, 7.44, 4.11], "Al22": [5.76, 7.17, 2.79], "Al27": [2.49, 7.6, 8.71], "Al31": [9.79, 3.4, 4.1], "Al35": [4.43, 8.04, 0.81], "Al40": [4.98, 3.25, 5.8], "O51": [5.45, 8.8, 2.19], "O52": [8.94, 9.03, 3.6], "O56": [6.21, 3.97, 4.5], "O58": [8.82, 3.61, 5.57], "O63": [4.97, 7.2, 7.14], "O72": [6.06, 4.57, 6.9], "O76": [5.22, 6.46, 11.96], "O80": [7.46, 6.77, 2.73], "O82": [4.38, 1.85, 4.85], "O85": [10.09, 7.63, 6.01], "O88": [5.92, 8.55, 10.21], "O101": [8.5, 7.52, 10.55], "O102": [3.18, 7.58, -0.36], "O106": [1.08, 7.54, 9.8], "S110": [8.32, 6.1, 7.05]}}, {"charge": "0", "unpaired_electrons": 0, "lowest_of_the_charges_tried_at_fermi_levels": "above 2.18 eV and below 4.78 eV", "formation_energy_in_r2scan_ev": 4.29, "bonds_of_the_added_S": "Al at 2.15, Al at 2.36 Å", "unpaired_electrons_tried_in_either_method": [0], "starts": {"HSE06": 1, "r²SCAN": 14}, "largest_force_ev_per_angstrom": 0.025, "relaxed_positions_of_atoms_that_moved_over_0.15_angstrom": {"Al8": [5.95, -0.05, 2.22], "Al17": [7.32, 4.57, 5.7], "Al20": [8.37, 7.3, 4.27], "Al22": [5.8, 7.28, 2.94], "Al27": [2.57, 7.6, 8.75], "Al28": [7.8, 6.0, 1.02], "Al35": [4.47, 8.06, 0.89], "Al40": [4.96, 3.23, 5.81], "O47": [0.81, 10.49, 6.11], "O48": [9.62, 9.01, 8.56], "O51": [5.47, 8.87, 2.25], "O56": [6.17, 3.92, 4.5], "O58": [8.78, 3.57, 5.59], "O63": [4.9, 7.21, 7.19], "O72": [6.01, 4.55, 6.87], "O76": [5.27, 6.51, 12.08], "O80": [7.45, 6.72, 2.79], "O82": [4.33, 1.85, 4.86], "O85": [10.63, 7.85, 5.91], "O91": [6.9, 8.37, 5.01], "O93": [2.05, 8.78, 7.53], "O101": [8.51, 7.5, 10.57], "O106": [1.13, 7.57, 9.81], "S110": [8.26, 6.36, 6.43]}}, {"charge": "−1", "unpaired_electrons": 1, "carriers": "some trapped elsewhere in the film", "lowest_of_the_charges_tried_at_fermi_levels": "above 4.78 eV", "formation_energy_in_r2scan_ev": 8.1, "correction_included_in_hse06_ev": 0.1, "bonds_of_the_added_S": "Al at 2.32, Al at 2.45, Al at 2.49 Å", "atoms_with_most_spin": [{"atom": "Al17", "spin": 0.37, "from_the_added_atom_angstrom": 2.3, "bonds": "O at 1.81, O at 1.82, O at 1.94, S at 2.32 Å"}, {"atom": "Al20", "spin": 0.2, "from_the_added_atom_angstrom": 3.4, "bonds": "O at 1.82, O at 1.83, O at 1.86, O at 1.88 Å"}, {"atom": "S110", "spin": 0.12}], "unpaired_electrons_tried_in_either_method": [1], "starts": {"HSE06": 1, "r²SCAN": 15}, "largest_force_ev_per_angstrom": 0.046, "relaxed_positions_of_atoms_that_moved_over_0.15_angstrom": {"Al5": [0.23, 9.0, 6.83], "Al17": [7.34, 4.96, 5.67], "Al22": [5.76, 7.15, 2.79], "Al27": [2.54, 7.62, 8.71], "Al35": [4.56, 7.98, 0.73], "Al37": [9.43, 3.91, 7.32], "Al40": [5.04, 3.28, 5.79], "Al41": [7.27, 7.33, 9.18], "O47": [0.8, 10.54, 6.07], "O51": [5.46, 8.78, 2.14], "O52": [8.88, 8.91, 3.61], "O56": [6.16, 3.96, 4.51], "O58": [8.75, 3.8, 5.59], "O63": [4.94, 7.23, 7.16], "O72": [6.03, 4.62, 6.86], "O76": [5.18, 6.41, 11.98], "O80": [7.46, 6.82, 2.59], "O82": [4.37, 1.86, 4.85], "O85": [10.42, 7.9, 5.82], "O88": [6.04, 8.44, 10.12], "O99": [7.13, 8.68, 7.96], "O101": [8.56, 7.46, 10.45], "S110": [8.45, 6.15, 7.33]}}]}